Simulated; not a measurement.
{"formula": "NdZnSbO", "space_group": "P4/nmm", "property": "Seebeck coefficient against doping and temperature", "of": {"carriers": "holes"}, "method": {"name": "Boltzmann equation at a constant relaxation time, on r²SCAN's bands with spin–orbit coupling", "program": "VASP 6.6.1 and BoltzTraP2 26.3.1", "known_error": "In our tests on 18 doped crystals with gaps under 1 eV in r²SCAN, it missed 76 measured coefficients by 24 μV/K in the median, and nine in ten by under 100."}, "notes": ["The bands are VASP's, with its own PAW files, since our DFT code can't give spin–orbit coupling with the PAW files that we made to hold 4f in the core. So their gap without the coupling can differ from the ground state's.", "BoltzTraP2 interpolated the bands from 289 k-points that symmetry leaves distinct, and misses further points near the edges by about 3 meV.", "The undoped values hang on the gap, and the coefficient above all on the assumption that electrons and holes have the same relaxation time. At 300 K they hold only for a perfect crystal, since a real one's defects can outnumber so few carriers.", "Each mass is that of one parabolic band with as many holes and the same conductivity or Seebeck coefficient. Those are of the holes alone, and count the undoped crystal's own among them.", "While one sign of carrier conducts, the coefficient depends on how the relaxation time changes with energy, and not on its length. The second set of values has scattering in proportion to the density of states, which in doped crystals missed measurements by more, nearly always falling short, and sometimes had the wrong sign.", "Doping only moves the Fermi level in the static crystal's bands, which is crude at 10²¹ per cm³. Phonon drag and polarons are left out, and whether the crystal can be so doped or so heated isn't calculated.", "The remaining notes are on the crystal's structure and ground state.", "Nd is calculated as trivalent, with its 4f electrons held in the core, so their moment and levels are left out. Its PAW file is pslibrary's, regenerated with an added f projector that was set by agreement with VASP.", "The ground state's band edges weren't searched for again with spin–orbit coupling, so its gap with that may be too wide. The ground state's two gaps alone don't show whether spin–orbit coupling has inverted the bands.", "With spin–orbit coupling a gap in r²SCAN is usually too narrow, unless the bands are inverted, so it needn't be nearer the real one than the gap without.", "The ground state's values with spin–orbit coupling are our DFT code's without it, plus the changes that VASP finds in r²SCAN, since our DFT code can't add it with our PAW files that hold 4f electrons in the core."], "caution": "Some of these results are doubtful; see the notes after them.", "values": {"net_doping_per_cm3": [1e+18, 1e+19, 1e+20, 1e+21], "seebeck_coefficient_microvolt_per_K": {"300 K": [397, 224, 107, 43], "600 K": [-20, 283, 200, 79], "900 K": [-36, 76, 247, 107]}, "seebeck_coefficient_with_scattering_by_density_of_states_microvolt_per_K": {"300 K": [308, 146, 30, 32], "600 K": [-180, 93, 91, 58], "900 K": [-162, -128, 104, 81]}, "seebeck_coefficient_by_axis_microvolt_per_K": {"a": {"300 K": [398, 226, 107, 44], "600 K": [-24, 283, 201, 81], "900 K": [-38, 74, 248, 109]}, "c": {"300 K": [381, 204, 107, 2], "600 K": [91, 292, 184, 18], "900 K": [38, 138, 212, 34]}}, "conductivity_over_relaxation_time_1e18_per_ohm_m_s": {"300 K": [0.079, 0.75, 6.1, 54], "600 K": [0.43, 0.73, 5.9, 53], "900 K": [1.8, 1.8, 5.8, 52]}, "conductivity_over_relaxation_time_by_axis_1e18_per_ohm_m_s": {"a": {"300 K": [0.11, 1.1, 8.9, 78], "600 K": [0.62, 1.1, 8.6, 78], "900 K": [2.6, 2.6, 8.5, 77]}, "c": {"300 K": [0.011, 0.097, 0.63, 4.2], "600 K": [0.038, 0.08, 0.62, 3.6], "900 K": [0.13, 0.14, 0.55, 3.1]}}, "undoped_seebeck_coefficient_microvolt_per_K": {"300 K": -143, "600 K": -89, "900 K": -49}, "undoped_seebeck_coefficient_with_scattering_by_density_of_states_microvolt_per_K": {"300 K": -275, "600 K": -206, "900 K": -165}, "undoped_seebeck_coefficient_by_axis_microvolt_per_K": {"a": {"300 K": -147, "600 K": -92, "900 K": -51}, "c": {"300 K": -34, "600 K": 25, "900 K": 26}}, "undoped_conductivity_over_relaxation_time_1e18_per_ohm_m_s": {"300 K": 0.016, "600 K": 0.45, "900 K": 1.8}, "undoped_conductivity_over_relaxation_time_by_axis_1e18_per_ohm_m_s": {"a": {"300 K": 0.024, "600 K": 0.65, "900 K": 2.6}, "c": {"300 K": 0.0018, "600 K": 0.038, "900 K": 0.13}}, "undoped_carriers_of_each_sign_per_cm3": {"300 K": 7.2e+16, "600 K": 2.3e+18, "900 K": 1.1e+19}, "fermi_level_below_the_valence_band_top_eV": {"300 K": [-0.05, 0.01, 0.12, 0.34], "600 K": [-0.13, -0.06, 0.08, 0.33], "900 K": [-0.16, -0.12, 0.03, 0.32]}, "conductivity_mass_in_electron_masses": {"300 K": [0.36, 0.38, 0.46, 0.53], "600 K": [0.44, 0.44, 0.48, 0.53], "900 K": [0.48, 0.48, 0.5, 0.54]}, "seebeck_mass_in_electron_masses": {"300 K": [0.52, 0.55, 0.84, 1.4], "600 K": [0.82, 0.84, 1.0, 1.4], "900 K": [1.1, 1.1, 1.2, 1.3]}, "highest_power_factor_over_relaxation_time_1e10_W_per_m_K2_s": {"300 K": 12, "600 K": 37, "900 K": 63}, "doping_at_that_power_factor_per_cm3": {"300 K": 5e+20, "600 K": 5e+20, "900 K": 7e+20}, "seebeck_coefficient_at_that_power_factor_microvolt_per_K": {"300 K": 69, "600 K": 112, "900 K": 134}, "with_a_coefficient_of_at_least_100_microvolt_per_K": {"highest_power_factor_over_relaxation_time_1e10_W_per_m_K2_s": {"300 K": 7.9}, "doping_at_that_power_factor_per_cm3": {"300 K": 1e+20}, "seebeck_coefficient_at_that_power_factor_microvolt_per_K": {"300 K": 100}}, "gap_of_these_bands_eV": 0.23}, "structure": {"origin_choice": 2, "cell": {"a": 4.171, "c": 9.57}, "sites": [["Nd", "2c", 0.25, 0.25, 0.3829], ["Zn", "2a", 0.75, 0.25, 0], ["Sb", "2c", 0.25, 0.25, 0.8191], ["O", "2b", 0.75, 0.25, 0.5]], "relaxed_in": "r²SCAN", "starting_structure": "a calculated one from the Materials Project"}, "ground_state": {"method": "r²SCAN", "program": "our DFT code", "energy_above_hull_meV_per_atom": 0, "magnetic_order_without_4f_moments": "none"}, "notes_on_the_results": {"notes": ["The undoped crystal's own electrons and holes change the coefficient by 10 μV/K or more up to 10¹⁸ per cm³ at 300 K, up to 10¹⁹ at 600 K and up to 10²⁰ at 900 K, and the second set's often at heavier doping and lower temperature too. Those values, of which some even have their sign reversed, hang on the gap, and on giving electrons and holes the same relaxation time. r²SCAN usually makes a gap too narrow. In our DFT code and without spin–orbit coupling, HSE06 gives these bands a gap of 0.83 eV.", "The bands have a gap of 0.23 eV, against a gap of 0.44 eV without spin–orbit coupling. The 4f electrons of Nd are held in the core. That leaves out their moments, which would scatter the carriers, and their levels, which may lie in the gap and trap them.", "Within 0.3 eV of their top, the valence bands have maxima at Γ (one valley).", "The values without an axis are for grains of all orientations side by side. It can conduct under 5% as well along c as it does at best, so the coefficient there is of little use, and a few carriers of the other sign can set it.", "The highest power factor is sought among the dopings of 10¹⁷ to 10²¹ per cm³ that give the coefficient the carriers' own sign, and leave the Fermi level within 0.5 eV of the gap. At 300 K its coefficient is under 100 μV/K in size, so the carriers' own conduction of heat would leave a poor thermoelectric.", "The remaining notes are on the crystal's structure and ground state.", "Without spin–orbit coupling, a narrow gap in r²SCAN of a compound of Sb, Te, Hg or Tl can be too wide as well as too narrow."]}, "run_times": {"this_property": ["VASP, r²SCAN single point, 2 runs (8 atoms): 82 s (32 k-points, light settings) and 3.9 min (128 k-points) on 4 vCPUs (Intel Xeon).", "VASP, r²SCAN single point with band energies (8 atoms, 128 k-points, bands at 101 k-points): 10 min on 4 vCPUs (Intel Xeon).", "VASP, r²SCAN+SOC single point with band energies, 4 runs (8 atoms, 100 k-points): from 13 min (bands at 40 k-points) to 20 min (bands at 140 k-points) on 16 vCPUs, summing to 68 min.", "BoltzTraP2, band interpolation and Boltzmann transport (8 atoms, 14 bands, 289 irreducible k-points): 13 s on 4 vCPUs (Intel Xeon).", "BoltzTraP2, band interpolation and search for valleys (8 atoms, 14 bands, 289 irreducible k-points): 12 s on 4 vCPUs (Intel Xeon).", "Together these used 19 vCPU-hours."]}}